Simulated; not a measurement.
{"formula": "Na3YbBr6", "space_group": "C2", "property": "electric field gradients and quadrupole couplings", "method": {"name": "r²SCAN+rVV10", "program": "dft", "known_error": "In our tests on 74 crystals, none a known magnet or with a U, 83 quadrupole couplings lay typically 10% from the measured ones, but small ones can be far off, and in four salts with nearly degenerate d orbitals Fe's Mössbauer splittings were mostly 1.6 to 3 times too large."}, "notes": ["The gradients are for atoms at rest. Vzz is the tensor's principal value of largest size. A coupling is the size of eQVzz/h, for the isotope's tabulated quadrupole moment Q (Stone, IAEA, INDC(NDS)-0833, 2021). A site's number counts its element's sites in the structure's order.", "Spin–orbit coupling is left out, which can move the gradients at and beside Yb. In our tests it moved some heavy elements' by next to nothing, and Bi's in Bi₂Se₃ by over half.", "The gradients are those of the magnetic state, whose order, uneven filling of the orbitals or slight distortion can give a site a gradient or an asymmetry that the structure's symmetry forbids. Where it makes a site's atoms differ, the largest is given. An NQR line leaves out the hyperfine field of that order, which would split it.", "The remaining notes are on the crystal's structure and ground state.", "r²SCAN binds trivalent Yb too weakly, by about 0.6 eV for each Yb atom beyond its usual error, and divalent YbCl₂ by 0.4, in our tests against measurement. It also puts Yb's filled 4f levels too high, which narrows the gap of a compound of divalent Yb or closes it.", "The ground state's two gaps alone don't show whether spin–orbit coupling has inverted the bands.", "Beside the open 4f shell of trivalent Ce, Eu or Yb, the gap in r²SCAN+rVV10 usually opens at the 4f levels, and was 4 to 8 times too narrow in our tests on five oxides.", "With spin–orbit coupling a gap in r²SCAN+rVV10 is usually too narrow, unless the bands are inverted, so it needn't be nearer the real one than the gap without.", "r²SCAN+rVV10 can choose the wrong magnetic order, or give one to a crystal that really has none."], "caution": "Some of these results are doubtful; see the notes after them.", "structure": {"cell": {"a": 7.249, "b": 12.427, "c": 7.015, "beta": 110.57}, "sites": [["Na", "2a", 0, 0, 0], ["Na", "2a", 0, 0.3315, 0], ["Na", "2b", 0, 0.493, 0.5], ["Yb", "2a", 0, 0.6687, 0], ["Br", "4c", 0.237, 0.509, 0.2407], ["Br", "4c", 0.2335, 0.6653, 0.7619], ["Br", "4c", 0.2417, 0.8265, 0.2406]], "relaxed_in": "r²SCAN+rVV10", "starting_structure": "a guess, made by putting other elements into another crystal's structure, and relaxing or resizing it with learned potentials"}, "values": {"sites": {"Na1": {"Vzz_1e21_V_per_m2": 0.29, "asymmetry": 0.4, "isotope": "23Na", "quadrupole_coupling_size_MHz": 0.721, "highest_NQR_line_MHz": 0.37}, "Na2": {"Vzz_1e21_V_per_m2": 0.15, "asymmetry": 0.47, "isotope": "23Na", "quadrupole_coupling_size_MHz": 0.378, "highest_NQR_line_MHz": 0.196}, "Na3": {"Vzz_1e21_V_per_m2": -0.2, "asymmetry": 0.6, "isotope": "23Na", "quadrupole_coupling_size_MHz": 0.503, "highest_NQR_line_MHz": 0.267}, "Yb": {"Vzz_1e21_V_per_m2": null}, "Br1": {"Vzz_1e21_V_per_m2": 6.87, "asymmetry": 0.81, "Vzz_axis": "at 16° to its shortest bond (to Yb)", "isotope": "79Br", "quadrupole_coupling_size_MHz": 51.3, "highest_NQR_line_MHz": 28.3}, "Br2": {"Vzz_1e21_V_per_m2": 7.36, "asymmetry": 0.72, "Vzz_axis": "at 13° to its shortest bond (to Yb)", "isotope": "79Br", "quadrupole_coupling_size_MHz": 54.9, "highest_NQR_line_MHz": 29.7}, "Br3": {"Vzz_1e21_V_per_m2": 10.9, "asymmetry": 0.13, "Vzz_axis": "along its bonds to Na and Yb", "isotope": "79Br", "quadrupole_coupling_size_MHz": 81.7, "highest_NQR_line_MHz": 41.0}}}, "ground_state": {"method": "r²SCAN+rVV10", "program": "dft", "energy_above_hull_meV_per_atom": 7, "magnetic_order": "antiferromagnetic"}, "notes_on_the_results": {"notes": ["In 10²¹ V/m², Vzz comes out as −0.84 (asymmetry 0.35) at Yb. That isn't given as a value, since the f shell may be partly filled, and this calculation can't be relied on for which of its orbitals are filled.", "By Löwdin's projections, Br1's p orbital along the axis of Vzz holds 1.80 electrons, and the two across it 1.86 each on average; Br2's p orbital along the axis of Vzz holds 1.80 electrons, and the two across it 1.86 each on average; Br3's p orbital along the axis of Vzz holds 1.80 electrons, and the two across it 1.87 each on average. These counts move charge from anions to cations, so they compare only between sites with like neighbours, and to about 0.03 electron. In our tests an imbalance of under 0.2 electron followed the gradient poorly.", "Where the asymmetry is near 1, Vzz's sign and axis say little."]}, "run_times": {"this_property": ["r²SCAN+rVV10 single point with electric field gradients (20 atoms, 80 k-points, spin-polarised): 4.3 min on 16 vCPUs (Intel Xeon).", "r²SCAN+rVV10 single point (20 atoms, 80 k-points, spin-polarised): 4.7 min on 16 vCPUs (Intel Xeon).", "Together these used 2.4 vCPU-hours."]}}